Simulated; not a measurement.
{"formula": "BaSr2As4", "space_group": "Fdd2", "property": "spin–orbit splittings at the band edges", "method": {"name": "r²SCAN with spin–orbit coupling", "program": "dft", "known_error": "In our tests on 11 semiconductors with no atom heavier than tellurium, r²SCAN's split-off energies were typically 5% under the measured ones (in Carrier and Wei, arXiv:cond-mat/0403409), while its gaps are usually too narrow, and its spin splittings have had only one test against measurement (Sakano et al., arXiv:1205.3005)."}, "notes": ["The bands, and so the gap, were made self-consistent with spin–orbit coupling, with no atom moved.", "Coordinates of k are in the reciprocal axes of the conventional cell."], "caution": "The crystal's structure or ground state is in some doubt; see the notes after the results.", "values": {"r²SCAN_gap_without_the_coupling_eV": 0.83, "r²SCAN_gap_with_the_coupling_eV": 0.81, "valence_top_at": "near k = (0.01, 0.03, 0.41)", "conduction_bottom_at": "Γ", "valence_spin_splitting_meV": 1, "conduction_spin_splitting_meV": 0, "conduction_spin_splitting_coefficient_α_eV_Å": "under 0.05"}, "structure": {"cell": {"a": 14.885, "b": 18.065, "c": 6.208}, "sites": [["Ba", "8a", 0, 0, 0], ["Sr", "16b", 0.0024, 0.166, 0.4804], ["As", "16b", 0.0819, 0.3278, 0.5015], ["As", "16b", 0.087, 0.4971, 1.0029]], "relaxed_in": "r²SCAN+rVV10", "starting_structure": "a calculated one, made by putting other elements into a structure from the Materials Project or the Crystallography Open Database and relaxing it with the learned potential PET-OMat"}, "ground_state": {"method": "r²SCAN+rVV10", "program": "dft", "energy_above_hull_meV_per_atom": 12, "magnetic_order": "none"}, "notes_on_the_results": {"notes": ["Without the coupling, neither edge is a threefold level that lies clear of the other bands, so no split-off energy is given.", "Spins at the valence edge: the band's two branches lie within 1 meV of each other. The edge is a valley away from the k-points at which time reversal makes them meet, so it has no linear coefficient. Of such points the band comes nearest to the edge at the zone-boundary point k = (0.5, 0.5, 0.5), 70 meV lower, near which its branches part by 2αk, with α of 0.48 eV Å roughly along [1 −3 1] and 0.07 across it.", "Spins at the conduction edge: the band's two branches lie within 1 meV of each other. Near Γ they have no splitting that is linear in k, or one with a coefficient under 0.05 eV Å. The fit gives about 0.040, which is too small to be resolved here.", "The remaining notes are on the crystal's structure and ground state.", "At its size, the gap in r²SCAN+rVV10 is typically 20 to 40% too narrow, by our tests, and can be under half the real one."]}, "run_times": {"this_property": ["r²SCAN single point, 2 runs (14 atoms): 13 s (24 k-points) and 37 s (96 k-points) on 4 vCPUs (AMD EPYC).", "r²SCAN single point with band energies, 2 runs (14 atoms, 75 k-points): 11 s (bands at 29 k-points) and 30 s (bands at 89 k-points) on 16 vCPUs (AMD EPYC).", "r²SCAN+SOC single point with band energies (14 atoms, 45 k-points, with a search for the band edges over many further k-points): 2.0 min on 16 vCPUs (AMD EPYC).", "Together these used 46 vCPU-minutes."]}}